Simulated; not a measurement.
{"formula": "ZrTaCu2Ge4", "space_group": "P4mm", "property": "relaxed structure and formation energy", "method": {"name": "r²SCAN", "program": "dft", "known_error": "On alloys and other crystals with few anions or none in our tests, it missed measured formation enthalpies by 0.05 eV per atom and volumes by 1.5% on average. Its competing phases and elements may have used any of our builds. Put on one zero, their energies agreed within 0.13 meV per atom in nine of ten, but about one magnetic run in fifty ended in another state."}, "notes": ["A learned potential took the relaxation's first steps, and DFT finished it. No distortion of lower symmetry was looked for, except any that an order of spins or orbitals brings, so the crystal may be unstable against one.", "The values with spin–orbit coupling rest on a further run, with no atom moved. All the others leave it out.", "The hull is built from a list of measured and predicted phases of these elements, in the same method. Most of those were relaxed by a learned potential and then loosely by DFT, which in a few left the potential's cell as it was.", "In our tests the cohesive energies of 22 transition metals missed by 0.4 eV per atom on average, and a compound carries its elements' errors in proportion.", "The states at the Fermi level are averaged over about 0.1 eV.", "A label such as Ge1 counts that element's sites, in the structure's order.", "Our list of phases has no other structure of this formula, so none was compared."], "structure": {"cell": {"a": 3.715, "c": 9.115}, "sites": [["Zr", "1a", 0, 0, 0], ["Ta", "1b", 0.5, 0.5, 0.4646], ["Cu", "2c", 0.5, 0, 0.7272], ["Ge", "1a", 0, 0, 0.5514], ["Ge", "1b", 0.5, 0.5, 0.9048], ["Ge", "2c", 0.5, 0, 0.2398]], "relaxed_in": "r²SCAN", "before_relaxation": {"source": "a calculated one from the Open Quantum Materials Database", "space_group": "P4mm", "cell": {"a": 3.737, "c": 9.111}, "sites": [["Zr", "1a", 0, 0, 0], ["Ta", "1b", 0.5, 0.5, 0.4647], ["Cu", "2c", 0.5, 0, 0.7307], ["Ge", "1a", 0, 0, 0.5514], ["Ge", "1b", 0.5, 0.5, 0.911], ["Ge", "2c", 0.5, 0, 0.2399]]}}, "values": {"formation_energy_eV_per_atom": -0.343, "energy_above_hull_meV_per_atom": 2, "cohesive_energy_eV_per_atom": 4.96, "band_gap_eV": 0.0, "states_at_fermi_level_per_eV_per_atom": 0.17, "unenhanced_sommerfeld_coefficient_mJ_per_K2_per_mol_of_atoms": 0.41, "density_g_per_cm3": 9.1, "volume_Å3_per_atom": 15.73, "magnetic_order": "none", "formation_energy_with_spin_orbit_eV_per_atom": -0.341, "band_gap_with_spin_orbit_eV": 0.0, "states_at_fermi_level_with_spin_orbit_per_eV_per_atom": 0.18, "dimensions_of_bonding": 3, "is_polar": true, "nearest_neighbours_Å": {"Cu–Ge": 2.45, "Ge–Ge": 2.63, "Ta–Ge": 2.74, "Zr–Ge": 2.77}, "neighbours": {"Zr": "8 Ge (4 at 2.77 and 4 at 2.87 Å) and 4 Cu at 3.10 Å [distorted cuboctahedron]", "Ta": "8 Ge (4 at 2.74 and 4 at 2.77 Å) and 4 Cu at 3.03 Å [distorted cuboctahedron]", "Cu": "4 Ge (2 at 2.45 and 2 at 2.46 Å), 4 Cu at 2.63 Å, 2 Ta at 3.03 Å and 2 Zr at 3.10 Å [cuboctahedron]", "Ge1": "4 Cu at 2.45 Å and 4 Ta at 2.74 Å", "Ge2": "4 Cu at 2.46 Å and 4 Zr at 2.77 Å", "Ge3": "4 Ge at 2.63 Å, 2 Ta at 2.77 Å and 2 Zr at 2.87 Å"}, "shortest_distances_of_other_pairs_Å": {"Zr–Zr": 3.72, "Ta–Ta": 3.72}, "lowest_mixture_of_other_formulas": [{"formula": "ZrCuGe2", "space_group": "P4/nmm", "share_of_atoms": 0.5, "formation_energy_eV_per_atom": -0.508, "structure_is_from": "the Materials Project"}, {"formula": "Ta5Cu4Ge4", "space_group": "I4/m", "share_of_atoms": 0.325, "formation_energy_eV_per_atom": -0.282, "structure_is_by_analogy": true}, {"formula": "Ge", "share_of_atoms": 0.15}, {"formula": "Cu", "share_of_atoms": 0.025}], "energy_above_that_mixture_meV_per_atom": 2}, "notes_on_the_results": {"notes": ["The formation energy is relative to ω-Zr (lower in r²SCAN than its usual form), bcc Ta, fcc Cu and diamond Ge.", "No lower state came from starting with parallel or opposed spins."]}, "run_times": {"relaxation_and_ground_state": ["The learned potential PET-MAD, first guess at the structure, which DFT may not use (8 atoms): 16 s on 4 vCPUs (AMD EPYC).", "r²SCAN single point, 9 runs: from 10 s (8 atoms, 256 k-points, light settings) to 31 s (16 atoms, 128 k-points, spin-polarised, light settings) on 4 vCPUs, summing to 3.0 min.", "r²SCAN single point (16 atoms, 128 k-points, spin-polarised, light settings): 15 s on 16 vCPUs (AMD EPYC).", "r²SCAN relaxation (8 atoms, 294 k-points, 6 steps): 22 s on 4 vCPUs (AMD EPYC).", "r²SCAN single point with band energies (8 atoms, 384 k-points, bands at 178 k-points): 27 s on 4 vCPUs (AMD EPYC).", "r²SCAN single point with density of states (8 atoms, 144 k-points, 1,152-point k-mesh for the density of states): 20 s on 4 vCPUs (AMD EPYC).", "r²SCAN+SOC single point with density of states (8 atoms, 144 k-points, 1,152-point k-mesh for the density of states): 22 s on 16 vCPUs (AMD EPYC).", "Together these used 28 vCPU-minutes."]}}